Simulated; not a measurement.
{"series": "desorption of a radical, as the face changes (reaction: H* → H(g); crystal: AlAs; cover of the other sites: none; other atom's group: nothing)", "what_changes": "the face", "about": "These values are gathered from the members' own records, and the series may have further members that aren't given here. A pair of members is compared in the methods that have both. The methods disagree on it if two put it in opposite orders, each by more than any stated margin, and it's otherwise too close to tell if one is within that margin. Signs are counted likewise. A percentage is null where the mean size is within the margin. Agreement between methods doesn't show that they're right.", "quantities": [{"quantity": "the desorption energy, in eV", "methods_and_checks": ["Plane-wave PAW DFT on slabs in the DFT code, with no zero-point terms. A learned potential proposed the structures, r²SCAN+rVV10 converged them, and any other method is a single point on those. Too few measurements were found to check this sort of step. Against the measured barrier to methyl's desorption from GaAs(001), whose face and coverage needn't be ours, r²SCAN+rVV10 was 0.37 eV too low (19% of its size). On the same structures the error was 0.26 eV (13%) in HSE06-D3(BJ), 0.36 eV (18%) in rev-vdW-DF2, 0.74 eV (38%) in RPBE. RPBE has no dispersion term, so can put a state that dispersion binds, as it does a large adsorbed molecule, far too high. The methods' agreement is therefore also counted without it."], "members": [{"member": "(001)-c(4×4)β, at a surface As atom", "note": "Its own record lists a doubt.", "r²SCAN+rVV10": 1.77, "HSE06-D3(BJ)": 1.71, "rev-vdW-DF2": 1.74, "RPBE": 1.55}, {"member": "(110), at a surface Al atom", "r²SCAN+rVV10": 1.65, "HSE06-D3(BJ)": 1.54, "rev-vdW-DF2": 1.72, "RPBE": 1.49}], "agreement": {"margin": 0.03, "all methods but RPBE": {"on_each_member's_sign": {"agree": 2, "disagree": 0}, "on_each_pair's_order": {"agree": 0, "disagree": 0, "too_close_to_tell": 1}}, "all methods": {"on_each_member's_sign": {"agree": 2, "disagree": 0}, "on_each_pair's_order": {"agree": 0, "disagree": 0, "too_close_to_tell": 1}}, "HSE06-D3(BJ) against r²SCAN+rVV10": {"on_each_member's_sign": {"agree": 2, "disagree": 0}, "on_each_pair's_order": {"agree": 1, "disagree": 0}, "mean_difference": -0.085, "mean_absolute_difference_as_percent_of_the_mean_size": 5.0, "mean_absolute_difference_in_changes_between_members_as_percent_of_their_mean_size": 41.7}, "rev-vdW-DF2 against r²SCAN+rVV10": {"on_each_member's_sign": {"agree": 2, "disagree": 0}, "on_each_pair's_order": {"agree": 0, "disagree": 0, "too_close_to_tell": 1}, "mean_difference": 0.02, "mean_absolute_difference_as_percent_of_the_mean_size": 2.9, "mean_absolute_difference_in_changes_between_members_as_percent_of_their_mean_size": 83.3}, "RPBE against r²SCAN+rVV10": {"on_each_member's_sign": {"agree": 2, "disagree": 0}, "on_each_pair's_order": {"agree": 1, "disagree": 0}, "mean_difference": -0.19, "mean_absolute_difference_as_percent_of_the_mean_size": 11.1, "mean_absolute_difference_in_changes_between_members_as_percent_of_their_mean_size": 50.0}}}]}